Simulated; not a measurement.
{"formula": "Mg2Ga2SeS4", "space_group": "P-3m1", "property": "point defect", "of": {"defect": "Mg on Ga's site"}, "method": {"name": "r²SCAN+rVV10 supercell at one k-point, searched from several starting structures in PBEsol, corrected for its size, and set against HSE06's band edges", "program": "VASP 6.6.1, with our DFT code for the band edges and the permittivity, and pydefect 0.10.1 for the correction", "known_error": "This sort of defect wasn't checked systematically, but donors' levels deeper than 0.1 eV were 0.4 eV from measured ones on average, and anion vacancies' 0.6 eV; formation energies were 0.5 eV off for Schottky and Frenkel pairs, nearly all in halides, and a like calculation of neutral oxygen vacancies was 0.8 eV off."}, "notes": ["Charges from +1 to −1 were calculated, in a supercell of 63 atoms whose images lie 9.9 Å apart. There, at one mean-value k-point, away from Γ, VASP relaxed ten defect structures with PBEsol, and then, with r²SCAN+rVV10, the best at each charge that the defect held. A relaxation stops, often at its first step in the second functional, once it is predicted to gain under 4 meV more in the first or 8 meV in the second, and that gain is counted. One that runs out of steps may have up to 50 meV left. The size correction (after Kumagai and Oba) uses a static permittivity of 7.3 to 10.8 by axis.", "Only the nearest neighbours are listed, so longer bonds may be left out."], "caution": "Some of these results are doubtful; see the notes after them.", "structure": {"cell": {"a": 3.734, "c": 15.343}, "sites": [["Mg", "2d", "1/3", "2/3", 0.1056], ["Ga", "2d", "1/3", "2/3", 0.6661], ["Se", "1a", 0, 0, 0], ["S", "2d", "1/3", "2/3", 0.3971], ["S", "2d", "1/3", "2/3", 0.8084]], "relaxed_in": "r²SCAN+rVV10", "starting_structure": "a calculated one, made by putting other elements into a structure from the Materials Project or the Crystallography Open Database and relaxing it with the learned potential PET-OMat"}, "values": {"host_band_gap_eV": 1.34, "stable_charges": [0, -1], "transition_levels": [{"charges": "0/-1", "above_valence_band_eV": 0.16, "below_conduction_band_eV": 1.18, "kind": "shallow acceptor"}], "formation_energy_with_fermi_level_at_valence_band_top_eV": {"0": 0.36, "-1": 0.52}, "formation_energy_with_fermi_level_in_mid_gap_eV": -0.15, "growth_for_these_energies": {"favours_the_defect": "most", "chemical_potentials_from_elements_at_0_K_eV": {"Mg": -3.21, "Ga": -1.84}, "in_equilibrium_with": ["the phases into which the crystal would decompose, in its place", "elemental Se", "solid MgS from the Materials Project", "solid MgGa₂S₄ from the Materials Project", "solid Mg₃Ga₄Se₄S₅ from our own calculations"]}, "opposite_growth": {"chemical_potentials_from_elements_at_0_K_eV": {"Mg": -2.27, "Ga": -0.42}, "in_equilibrium_with": ["the phases into which the crystal would decompose, in its place", "solid MgS from the Materials Project", "solid GaS from the Materials Project"], "adds_to_formation_energy_eV": 0.47}}, "ground_state": {"method": "r²SCAN+rVV10", "program": "our DFT code", "energy_above_hull_meV_per_atom": 42, "magnetic_order": "none"}, "notes_on_the_results": {"notes": ["Aligned by the mean electrostatic potential, HSE06's valence-band top lies 0.27 eV below r²SCAN+rVV10's, and its conduction-band bottom 0.19 eV above r²SCAN+rVV10's, whose gap is 0.88 eV with the supercell's settings. Unless it is said below, a deep level stays put while those edges move, so its depth changes by that edge's shift.", "The level (0/−1) is shallow: no deeper state of its hole was found by a search that began in PBEsol, and a hydrogen-like model with a calculated band mass of 1.1 free-electron masses binds it by roughly 0.16 eV.", "At a charge of −1, it has 4 S at 2.32 to 2.48 Å, where Ga had 4 S at 2.18 to 2.36 Å.", "These energies put the crystal 42 meV per atom above its competing phases of other formulas, so it is taken as level with them, which narrows the chemical potentials' range or fixes them.", "With the Fermi level at the valence-band top, the formation energy is 1.88 eV at a charge of +1. By these runs that charge is never stable, and in a larger cell the defect may not keep it.", "With the Fermi level less than 0.82 eV below the conduction-band bottom its energy is below zero, so it would form until it had pushed the Fermi level back.", "The remaining notes are on the crystal's structure and ground state.", "At its size, the gap in r²SCAN+rVV10 is typically 20 to 40% too narrow, by our tests, and can be under half the real one."]}, "run_times": {"this_property": ["Our DFT code, r²SCAN single point (9 atoms, 72 k-points): 4 s on 4 vCPUs (Intel Xeon 6975P-C).", "Our DFT code, r²SCAN single point (9 atoms, 300 k-points): 3 s on 16 vCPUs (AMD EPYC).", "Our DFT code, r²SCAN single point with band energies, 3 runs (9 atoms, 144 k-points): from 10 s (bands at 4 k-points) to 38 s (bands at 95 k-points) on 4 vCPUs, summing to 61 s.", "Our DFT code, HSE06 single point (9 atoms, 98 k-points): 23 s on 16 vCPUs (Intel Xeon).", "Our DFT code, r²SCAN DFPT Γ-point phonons, permittivity and Born charges with their ground state (9 atoms, 144 k-points, 432-point k-mesh for the density and further k-points of its own for the field's response): 3.1 min on 4 vCPUs (Intel Xeon 6975P-C).", "pydefect, finite-size charge corrections, 10 runs: 2 to 3 s each on 4 vCPUs, summing to 22 s.", "Its runs, timed or not, include those on the perfect crystal, and any on an element, but not those behind its hull of competing phases."]}}